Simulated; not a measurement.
{"formula": "TiTa2Ru3", "space_group": "P4/mmm", "property": "optical response and colour of a metal", "method": {"name": "r²SCAN", "program": "dft", "known_error": "In our tests on 21 metals, its reflectance near 633 nm missed the measured one by 4 percentage points in the median, but by 19 to 28 in copper, TiN and AuAl₂, and in an earlier test by 38 in VN."}, "notes": ["The spectrum is that of independent particles, without local fields or spin–orbit coupling. The free electrons' damping isn't calculated, but taken as 0.1 eV. The transitions between bands are smeared by 0.1 eV, and their lifetimes, which would smooth peaks and dips, are left out.", "A reflectance is a flat surface's at normal incidence, and the colour is that of its mirror reflection in daylight. They and ε are means over polarisations. The film is free-standing and has that mean ε, and the sunlight is AM1.5G. The sphere is far smaller than the wavelength, and a value for a range is a mean over photon energy.", "These are the figures of the magnetic order that is given, and can change much with that order. The plasma energy and colour can be far off if the moments are false.", "The lowest plasmon is taken as the first energy at which ε₁ rises through zero with an ε₂ under 2, or under 5 if that zero is sharp. The strongest peak of energy loss can lie far higher. Over 8 eV ε₁ often grazes zero, so the plasmon can be many eV wide, and another zero could have counted. Its energy hasn't been tested against measurement."], "caution": "The crystal's structure or ground state is in some doubt; see the notes after the results.", "structure": {"cell": {"a": 3.068, "c": 9.721}, "sites": [["Ti", "1a", 0, 0, 0], ["Ta", "2g", 0, 0, 0.3277], ["Ru", "1d", 0.5, 0.5, 0.5], ["Ru", "2h", 0.5, 0.5, 0.1576]], "relaxed_in": "r²SCAN", "starting_structure": "a calculated one from the Alexandria database"}, "values": {"unscreened_plasma_energy_of_free_electrons_eV": 4.9, "least_unscreened_plasma_energy_over_polarisations_eV": 4.44, "polarisation_of_plasmon_and_onset": "across c", "lowest_plasmon_eV": 15.39, "interband_onset_eV": null, "reflectance_percent": {"450 nm": 58, "550 nm": 52, "633 nm": 49, "650 nm": 49}, "permittivity_at_633_nm": {"ε1": 14, "ε2": 21}, "interband_ε2": {"0.5 eV": 51, "0.75 eV": 39, "1 eV": 27, "1.25 eV": 17, "1.5 eV": 16, "2 eV": 21, "3 eV": 30, "5 eV": 17}, "colour_CIELAB": {"L*": 77, "a*": 0, "b*": -5, "C*": 5}, "sunlight_absorbed_by_an_opaque_piece_percent": 42, "daylight_through_a_10_nm_film_percent": 17, "width_of_hyperbolic_range_eV": 0.0, "absorption_of_a_small_sphere_in_water_um2_per_um3": {"400 to 700 nm": 7.1, "700 to 1350 nm": 6.0}, "mean_interband_ε2_from_800_to_2500_nm": 28}, "ground_state": {"method": "r²SCAN", "program": "dft", "energy_above_hull_meV_per_atom": 53, "magnetic_order": "antiferromagnetic", "kind_of_order_is_decided_in_this_method": false}, "notes_on_the_results": {"notes": ["The free electrons' plasma energy is 4.90 eV (5.1 across c and 4.4 along c). The plasmon is given for light polarised across c, where the crystal conducts best. That polarisation's ε₁ first rises through zero at 1.28 eV, but with an ε₂ of 20 that is too damped to count as a plasmon. The lowest zero that is sharp, or has little loss, is the plasmon at 15.39 eV.", "Up to 8 eV, the mean ε₂ of the transitions between bands has a local peak of 32 at 2.8 eV. For light polarised across c, the ε₂ of the transitions between bands is already over 1 at 0.3 eV, the lowest energy that is looked at, so no onset is given. A clear window, in which it stays under 1 just above the plasmon, is looked for only where the plasmon lies under 5 eV.", "At 633 nm, depending on the polarisation, it reflects 52% across c and 44% along c, a contrast of 8 points.", "Between 0.5 and 5 eV, a small sphere of it in water absorbs with its most prominent peak at 1.40 eV, where its cross-section for each volume is 8.4 μm² per μm³ and ε is −2.9 + 12i for the polarisation that absorbs most. By 5 eV that cross-section has risen further, to 31. The sphere's plasmon needs ε₁ near −3.5 and a small ε₂.", "From 2.93 eV to 3.30 eV, ε₁ is negative for one polarisation and positive for another, and that is the widest of several such stretches. But to count as hyperbolic it has to be larger in size than ε₂ in both, and no such range is 0.05 eV wide. Within that stretch it comes nearest at 3.20 eV, where ε is −2.1 + 26i across c and 2.9 + 32i along c.", "The remaining notes are on the crystal's structure and ground state.", "The magnetic order is undecided, since the lowest states are too close to rank with confidence. DFT often gives a metal weak moments that the real one lacks, so this one's may not be real."]}, "run_times": {"this_property": ["r²SCAN single point with independent-particle optics (12 atoms, 512 k-points, 128-point k-mesh for the optics, 206 bands, k·p interpolation between the k-points, spin-polarised): 90 s on 16 vCPUs (AMD EPYC)."]}}